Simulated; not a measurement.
{"formula": "RbHgZnF6", "space_group": "C2/m", "property": "Bader charges", "method": {"name": "r²SCAN, with Bader's analysis of the density", "program": "our DFT code", "known_error": "In our tests on over 100 crystals, our DFT code's and VASP's mean charges of an element differed by 0.01 e in the median, and by about 0.3 e at most, in perchlorates, where our DFT code's match a calculation with all the electrons."}, "notes": ["Sites are numbered by element in the order of the structure's list, and are given only where an element's atoms differ by 0.05 e or more.", "A Bader charge is not an oxidation state: in a salt it's usually smaller, and in an alloy it also counts how the atoms share the space.", "Our own script averages the atoms' charges, and gives any maximum of the density on a bond between two like atoms of a non-metal or metalloid to those atoms.", "Electrons between the atoms, as in an electride, count as an atom's unless the density has a maximum there.", "The values leave out spin–orbit coupling.", "The remaining notes are on the crystal's structure and ground state.", "Without a U, r²SCAN can turn an insulating oxide or halide with moments into a metal.", "r²SCAN can give a metal moments that are too large, or that the real one lacks, and can choose the wrong order."], "caution": "The crystal's structure or ground state is in some doubt; see the notes after the results.", "values": {"mean_charges_e": {"Rb": 0.94, "Hg": 1.52, "Zn": 1.62, "F": -0.68}, "charges_of_unlike_sites_e": {"F1": -0.73, "F2": -0.65, "F3": -0.69, "F4": -0.67}, "mean_basin_volumes_Å3": {"Rb": 29.9, "Hg": 16.8, "Zn": 7.8, "F": 15.6}}, "structure": {"cell": {"a": 12.826, "b": 7.842, "c": 7.512, "beta": 125.01}, "sites": [["Rb", "4i", 0.3311, 0, 0.5429], ["Hg", "4e", 0.25, 0.25, 0], ["Zn", "2a", 0, 0, 0], ["Zn", "2c", 0, 0, 0.5], ["F", "4i", 0.0372, 0, 0.2852], ["F", "4i", 0.3521, 0, 0.1299], ["F", "8j", 0.1321, 0.1781, 0.6519], ["F", "8j", 0.1327, 0.1805, 0.1086]], "relaxed_in": "r²SCAN", "starting_structure": "a calculated one from the Alexandria database"}, "ground_state": {"method": "r²SCAN", "program": "our DFT code", "energy_above_hull_meV_per_atom": 44, "magnetic_order": "antiferromagnetic", "kind_of_order_is_decided_in_this_method": false}, "notes_on_the_results": {"notes": ["The basins leave out 4% of the cell, where the density is under 0.001 electrons per bohr³.", "The remaining notes are on the crystal's structure and ground state.", "The crystal's relaxation began in space group Imma with 18 atoms in the primitive cell, and didn't keep that symmetry.", "The magnetic order is undecided, since the lowest states are too close to rank with confidence.", "The ground state's Fermi level lies about 0.3 eV below a gap of about 3.2 eV, with 4 holes between them for every 36 atoms."]}, "run_times": {"this_property": ["Our DFT code, r²SCAN single point with Bader charges (36 atoms, 192 k-points, spin-polarised): 2.7 min on 16 vCPUs (Intel Xeon)."]}}